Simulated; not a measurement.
{"formula": "Ca2Pd3AuGa4", "space_group": "P-4m2", "property": "electric field gradients and quadrupole couplings", "method": {"name": "r²SCAN", "program": "our DFT code", "known_error": "These runs use's own PAW data, which differ from the ground state's."}, "notes": ["The gradients are for atoms at rest. Vzz is the tensor's principal value of largest size. A coupling is the size of eQVzz/h, for the isotope's tabulated quadrupole moment Q (Stone, IAEA, INDC(NDS)-0833, 2021). A site's number counts its element's sites in the structure's order.", "Spin–orbit coupling is left out, which can move the gradients at and beside Au. In our tests it moved some heavy elements' by next to nothing, and Bi's in Bi₂Se₃ by over half."], "values": {"sites": {"Ca": {"Vzz_1e21_V_per_m2": 0.86, "asymmetry": 0.02, "isotope": "43Ca", "quadrupole_coupling_size_MHz": 0.844, "highest_NQR_line_MHz": 0.181}, "Pd1": {"Vzz_1e21_V_per_m2": 5.48, "asymmetry": 0.0, "isotope": "105Pd", "quadrupole_coupling_size_MHz": 87.4, "highest_NQR_line_MHz": 26.2}, "Pd2": {"Vzz_1e21_V_per_m2": -1.38, "asymmetry": 0.42, "isotope": "105Pd", "quadrupole_coupling_size_MHz": 22.1, "highest_NQR_line_MHz": 6.42}, "Au": {"Vzz_1e21_V_per_m2": 11.4, "asymmetry": 0.0, "Vzz_axis": "along c", "isotope": "197Au", "quadrupole_coupling_size_MHz": 151, "highest_NQR_line_MHz": 75.4}, "Ga1": {"Vzz_1e21_V_per_m2": -1.82, "asymmetry": 0.0, "isotope": "69Ga", "quadrupole_coupling_size_MHz": 7.51, "highest_NQR_line_MHz": 3.76}, "Ga2": {"Vzz_1e21_V_per_m2": -1.47, "asymmetry": 0.0, "isotope": "69Ga", "quadrupole_coupling_size_MHz": 6.09, "highest_NQR_line_MHz": 3.05}, "Ga3": {"Vzz_1e21_V_per_m2": -2.72, "asymmetry": 0.18, "isotope": "69Ga", "quadrupole_coupling_size_MHz": 11.3, "highest_NQR_line_MHz": 5.66}}}, "structure": {"cell": {"a": 4.324, "c": 10.275}, "sites": [["Ca", "2g", 0, 0.5, 0.2506], ["Pd", "1a", 0, 0, 0], ["Pd", "2g", 0, 0.5, 0.6287], ["Au", "1b", 0.5, 0.5, 0], ["Ga", "1c", 0.5, 0.5, 0.5], ["Ga", "1d", 0, 0, 0.5], ["Ga", "2g", 0, 0.5, 0.8679]], "relaxed_in": "r²SCAN", "starting_structure": "a calculated one from the Alexandria database"}, "ground_state": {"method": "r²SCAN", "program": "our DFT code", "energy_above_hull_meV_per_atom": 45, "magnetic_order": "none"}, "notes_on_the_results": {"notes": ["By Löwdin's projections in our DFT code, Au's d orbitals hold 9.58 electrons, and dxy + dx²−y² − (dxz + dyz)/2 − dz² is −0.02, with z along the axis of Vzz. These counts move charge from anions to cations, so they compare only between sites with like neighbours, and to about 0.03 electron. A positive imbalance makes Vzz more positive, but uneven p orbitals, which aren't counted, often outweigh it.", "The gradient at Pd1 and Pd2 is what is left of large parts that cancel. In our repeats of gradients over 0.3 × 10²¹ V/m² that passed our other checks, our DFT code's and VASP's sizes differed by over a quarter at 3 of 36 sites of Pd.", "The gradient at Au is less sure than the known error says. Those of linear gold(I) were 11 to 38% too small, and those of square-planar gold(III) up to 1.9 mm/s off, most of all where the measured one is near zero.", "At Ca, Pd1, Pd2, Ga1, Ga2 and Ga3, a coarser mesh of k-points may change the gradient by up to a quarter, or by 0.04 × 10²¹ V/m² where it is small."]}, "run_times": {"this_property": ["Our DFT code, r²SCAN single point with electric field gradients (10 atoms, 2,048 k-points): 3.2 min on 4 vCPUs (Intel Xeon).", "Our DFT code, r²SCAN single point with electric field gradients on a coarser k-mesh as a check (10 atoms, 968 k-points): 31 s on 4 vCPUs (Intel Xeon).", "Our DFT code, r²SCAN single point (10 atoms, 486 k-points): 40 s on 4 vCPUs (AMD EPYC).", "Together these used 18 vCPU-minutes."]}}